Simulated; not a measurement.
{"formula": "CuSbTe", "space_group": "P2_13", "property": "plasma frequency and Fermi velocity", "method": {"name": "r²SCAN", "program": "The DFT code and BoltzTraP2 26.3.1", "known_error": "In our tests on 28 metals, its plasma frequencies missed the measured ones by 13% in the median and were mostly too high, most of all in the magnets Fe and FeSn, at 1.7 and 2.6 times the measured."}, "notes": ["BoltzTraP2 interpolated the bands from 791 irreducible k-points. The sums over the Fermi surface are at 300 K, without spin–orbit coupling. The plasma frequency is Drude's, unscreened. All electrons are taken to have one mean free path λ, which isn't calculated. Correlations that make electrons heavier are left out."], "caution": "The crystal's structure or ground state is in some doubt; see the notes after the results.", "values": {"plasma_frequency_eV": 2.59, "rms_fermi_velocity_1e5_m_per_s": 3.32, "resistivity_times_mean_free_path_1e-16_ohm_m2": 25.9}, "structure": {"cell": {"a": 6.55}, "sites": [["Cu", "4a", 0.002, 0.002, 0.002], ["Sb", "4a", 0.6279, 0.6279, 0.6279], ["Te", "4a", 0.3751, 0.3751, 0.3751]], "relaxed_in": "r²SCAN", "starting_structure": "a calculated one from the Alexandria database"}, "ground_state": {"method": "r²SCAN", "program": "dft", "energy_above_hull_meV_per_atom": 110, "magnetic_order": "none"}, "notes_on_the_results": {"notes": ["On their own k-mesh, these sums have 0.54 states per eV and atom at the Fermi level.", "The remaining notes are on the crystal's structure and ground state.", "The crystal lies 110 meV per atom above another structure of this formula, one built by analogy with a form of CuAsTe, in space group Pnma."]}, "run_times": {"this_property": ["r²SCAN single point with band energies (12 atoms, 250 k-points, bands at 22 k-points): 24 s on 4 vCPUs (AMD EPYC).", "r²SCAN single point with band energies, 8 runs (12 atoms, 250 k-points): from 12 s (bands at 48 k-points) to 65 s (bands at 791 k-points) on 16 vCPUs, summing to 5.2 min.", "BoltzTraP2, band interpolation and Boltzmann transport, 5 runs (12 atoms, 6 bands): from 2 s (22 irreducible k-points) to 7 s (791 irreducible k-points) on 4 vCPUs (Intel Xeon), summing to 20 s.", "Together these used 86 vCPU-minutes."]}}